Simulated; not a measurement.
{"formula": "Cu3MnCr8Se16", "space_group": "R3m", "property": "magnetic moments under pressure", "method": {"name": "r²SCAN, from cells of slightly less and more volume with the shape and atoms relaxed, at 0 K", "program": "dft", "known_error": "In our tests of r²SCAN on three strongly magnetic metals, the net moment's fall with pressure was within 12% of the measured one in two of them, but three times too small in YFe₂, and in 29 crystals whose d ln m/d ln V was 1 or more, another meta-GGA found no magnetic order in half, and typically differed by a factor of two in the rest."}, "notes": ["The remaining notes are on the crystal's structure and ground state.", "Without a U, r²SCAN can turn an insulating sulfide or selenide with moments into a metal, as r²SCAN did GaV₄S₈ in our tests, though most such metals had no gap in HSE06 either.", "r²SCAN can give a metal moments that are too large, or that the real one lacks, and can choose the wrong order."], "values": {"log_moment_slope_with_log_volume": 0.51, "hydrostatic_bulk_modulus_GPa": 78.2}, "structure": {"cell": {"a": 7.382, "c": 36.198}, "sites": [["Cu", "3a", 0, 0, 0], ["Cu", "3a", 0, 0, 0.1251], ["Cu", "3a", 0, 0, 0.5004], ["Mn", "3a", 0, 0, 0.6255], ["Cr", "3a", 0, 0, 0.3142], ["Cr", "3a", 0, 0, 0.8119], ["Cr", "9b", 0.1651, 0.8349, 0.3971], ["Cr", "9b", 0.165, 0.835, 0.8946], ["Se", "3a", 0, 0, 0.1908], ["Se", "3a", 0, 0, 0.4347], ["Se", "3a", 0, 0, 0.6933], ["Se", "3a", 0, 0, 0.9335], ["Se", "9b", 0.1531, 0.8469, 0.2691], ["Se", "9b", 0.1576, 0.8424, 0.7699], ["Se", "9b", 0.1763, 0.8237, 0.0228], ["Se", "9b", 0.1765, 0.8235, 0.5215]], "relaxed_in": "r²SCAN", "starting_structure": "a guess, made by putting other elements into another crystal's structure, and relaxing or resizing it with learned potentials"}, "ground_state": {"method": "r²SCAN", "program": "dft", "energy_above_hull_meV_per_atom": 2, "magnetic_order": "ferromagnetic"}, "notes_on_the_results": {"notes": ["With 2% less and more volume (steps of 0.02 in ln V), and the shape and atoms relaxed, in the same magnetic order, the pressure changes by +1.64 and −1.49 GPa, which is a bulk modulus of 78.2 GPa. Each 1% of volume changes a by 0.33% and c by 0.33%.", "The integral of the spin density's size, which is 1.24 μB per atom, changes by −1.02% when squeezed and by +1.02% when stretched, so d ln m/d ln V is 0.51. The net moment changes by −0.029 and +0.027 μB per formula unit.", "The remaining notes are on the crystal's structure and ground state.", "The ground state's Fermi level lies about 0.6 eV below a gap of about 0.5 eV, with 3 holes between them for every 28 atoms."]}, "run_times": {"this_property": ["r²SCAN relaxation in a fixed cell, 5 runs (28 atoms, 196 k-points, spin-polarised): from 2.4 min (3 steps) to 4.9 min (4 steps) on 16 vCPUs (Intel Xeon), summing to 19 min."]}}